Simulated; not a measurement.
{"formula": "Y2CrC2", "space_group": "C2/m", "property": "magnetic moments under pressure", "method": {"name": "r²SCAN, from cells of slightly less and more volume with the shape and atoms relaxed, at 0 K", "program": "dft", "known_error": "In our tests of r²SCAN on three strongly magnetic metals, the net moment's fall with pressure was within 12% of the measured one in two of them, but three times too small in YFe₂, and in 29 crystals whose d ln m/d ln V was 1 or more, another meta-GGA found no magnetic order in half, and typically differed by a factor of two in the rest."}, "notes": ["The remaining notes are on the crystal's structure and ground state.", "r²SCAN puts the magnetic metals Cr, Fe and Co too low in energy beside many of their compounds, so one that has been made can seem unstable, most of all where that element is among its competing phases.", "r²SCAN can give a metal moments that are too large, or that the real one lacks, and can choose the wrong order."], "values": {"log_moment_slope_with_log_volume": 2.81, "hydrostatic_bulk_modulus_GPa": 109}, "structure": {"cell": {"a": 11.028, "b": 5.095, "c": 6.655, "beta": 119.13}, "sites": [["Y", "4i", 0.0323, 0, 0.2749], ["Y", "4i", 0.3201, 0, 0.8804], ["Cr", "4i", 0.3682, 0, 0.3715], ["C", "4i", 0.1916, 0, 0.1238], ["C", "4i", 0.4903, 0, 0.7117]], "relaxed_in": "r²SCAN", "starting_structure": "a calculated one from the Alexandria database"}, "ground_state": {"method": "r²SCAN", "program": "dft", "energy_above_hull_meV_per_atom": 49, "magnetic_order": "antiferromagnetic"}, "notes_on_the_results": {"notes": ["With 2% less and more volume (steps of 0.02 in ln V), and the shape and atoms relaxed, in the same magnetic order, the pressure changes by +2.27 and −2.11 GPa, which is a bulk modulus of 109 GPa. Each 1% of volume changes a by 0.35%, b by 0.30% and c by 0.39%, and the angles too.", "The integral of the spin density's size, which is 0.45 μB per atom, changes by −5.70% when squeezed and by +5.52% when stretched, so d ln m/d ln V is 2.81."]}, "run_times": {"this_property": ["r²SCAN relaxation in a fixed cell, 7 runs (20 atoms, 280 k-points, spin-polarised): from 24 s (3 steps) to 2.0 min (5 steps) on 16 vCPUs, summing to 5.9 min."]}}